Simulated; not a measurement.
{"formula": "PrIrIn5", "space_group": "P4/mmm", "property": "plasma frequency and Fermi velocity", "method": {"name": "r²SCAN", "program": "Our DFT code and BoltzTraP2 26.3.1", "known_error": "In our tests on 28 metals, its plasma frequencies missed the measured ones by 13% in the median and were mostly too high, most of all in the magnets Fe and FeSn, at 1.7 and 2.6 times the measured."}, "notes": ["BoltzTraP2 interpolated the bands from 784 irreducible k-points. The sums over the Fermi surface are at 300 K, without spin–orbit coupling. The plasma frequency is Drude's, unscreened. All electrons are taken to have one mean free path λ, which isn't calculated. Correlations that make electrons heavier are left out.", "The remaining notes are on the crystal's structure and ground state.", "Pr is calculated as trivalent, with its 4f electrons held in the core, so their moment and levels are left out. Its PAW file is pslibrary's, regenerated with an added f projector that was set by agreement with VASP.", "The ground state's values with spin–orbit coupling are our DFT code's without it, plus the changes that VASP finds in r²SCAN, since our DFT code can't add it with our PAW files that hold 4f electrons in the core."], "structure": {"cell": {"a": 4.684, "c": 7.581}, "sites": [["Pr", "1a", 0, 0, 0], ["Ir", "1b", 0, 0, 0.5], ["In", "1c", 0.5, 0.5, 0], ["In", "4i", 0, 0.5, 0.3058]], "relaxed_in": "r²SCAN", "starting_structure": "a calculated one from the Materials Project"}, "values": {"plasma_frequency_eV": 4.78, "rms_fermi_velocity_1e5_m_per_s": 8.71, "resistivity_times_mean_free_path_1e-16_ohm_m2": 19.3, "lowest_plasma_frequency_eV": 4.11, "highest_plasma_frequency_eV": 5.08, "resistivity_times_mean_free_path_along_best_axis_1e-16_ohm_m2": 17.1, "resistivity_times_mean_free_path_along_worst_axis_1e-16_ohm_m2": 26.0}, "ground_state": {"method": "r²SCAN", "program": "our DFT code", "energy_above_hull_meV_per_atom": 0, "magnetic_order_without_4f_moments": "none"}, "notes_on_the_results": {"notes": ["The plasma frequency is 5.08 eV in the ab plane and 4.11 along c, with a root mean square of 4.78. On their own k-mesh, these sums have 0.27 states per eV and atom at the Fermi level.", "The resistivity times λ is 17.1 × 10⁻¹⁶ Ω m² in the ab plane and 26.0 along c, with a harmonic mean of 19.3."]}, "run_times": {"this_property": ["Our DFT code, r²SCAN single point with band energies, 2 runs (7 atoms, 294 k-points): 10 s (bands at 56 k-points) and 14 s (bands at 128 k-points) on 4 vCPUs (AMD EPYC).", "Our DFT code, r²SCAN single point with band energies, 5 runs (7 atoms, 294 k-points): from 9 s (bands at 312 k-points) to 15 s (bands at 784 k-points) on 16 vCPUs (AMD EPYC), summing to 61 s.", "BoltzTraP2, band interpolation and Boltzmann transport, 4 runs (7 atoms, 4 bands): from 8 s (56 irreducible k-points) to 14 s (784 irreducible k-points) on 4 vCPUs (AMD EPYC), summing to 39 s.", "Together these used 20 vCPU-minutes."]}}